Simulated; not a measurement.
{"formula": "Bi12SiO20", "space_group": "I23", "property": "dielectric response", "method": {"name": "r²SCAN perturbation theory, at 0 K", "program": "dft", "known_error": "In our tests of r²SCAN on salts of Pb or Bi, without spin–orbit coupling, the static permittivity was typically 17% from the measured one and up to 68% (12 crystals), and no electronic permittivity under 10 was compared with a measurement."}, "notes": ["The indices and the reflectance, at normal incidence, hold well below the gap and above the vibrations, and the polarisability is by Clausius and Mossotti's relation.", "Tensors have x along a and y in the plane of a and b, and a Born tensor is that of the atom at its site's listed position, with a row for each direction of the field. An element's sites are numbered in the structure's order.", "The listed frequencies are harmonic, at Γ and transverse, with each degenerate set given once. Stability away from Γ wasn't calculated.", "The static permittivity is for a cell that keeps its shape, so it leaves out any part from a piezoelectric strain.", "The remaining notes are on the crystal's structure and ground state.", "A crystal with this formula and space group has been made, but this one began from another, predicted structure, and needn't have the same arrangement of atoms.", "With spin–orbit coupling a gap in r²SCAN is usually too narrow, so it needn't be nearer the real one than the gap without."], "caution": "The crystal's structure or ground state is in some doubt; see the notes after the results.", "structure": {"cell": {"a": 10.3}, "sites": [["Bi", "24f", 0.05, 0.1791, 0.3258], ["Si", "2a", 0, 0, 0], ["O", "8c", 0.092, 0.092, 0.092], ["O", "8c", 0.2388, 0.2388, 0.2388], ["O", "24f", 0.0081, 0.3665, 0.2525]], "relaxed_in": "r²SCAN", "starting_structure": "a calculated one from the Open Quantum Materials Database"}, "values": {"static_permittivity": 51.4, "electronic_permittivity": 5.24, "ionic_permittivity": 46.2, "refractive_index": 2.29, "principal_refractive_indices": [2.288, 2.288, 2.288], "birefringence": 0.0, "reflectance_below_the_gap": 0.154, "electronic_polarisability_Å3_per_formula_unit": 76.4, "static_permittivity_tensor": [[51.4, 0, 0], [0, 51.4, 0], [0, 0, 51.4]], "electronic_permittivity_tensor": [[5.24, 0, 0], [0, 5.24, 0], [0, 0, 5.24]], "born_charges_e": [{"site": "Bi", "mean": 4.07, "tensor": [[4.11, -0.71, -0.39], [-0.67, 3.37, -0.08], [-0.57, 0.18, 4.74]]}, {"site": "Si", "mean": 4.17}, {"site": "O1", "mean": -2.68, "tensor": [[-2.68, -0.58, -0.6], [-0.6, -2.68, -0.58], [-0.58, -0.6, -2.68]]}, {"site": "O2", "mean": -2.67, "tensor": [[-2.67, 0.53, 0.68], [0.68, -2.67, 0.53], [0.53, 0.68, -2.67]]}, {"site": "O3", "mean": -2.64, "tensor": [[-3.19, 0.99, 0.6], [0.27, -3.18, 0.03], [0.38, 0.17, -1.54]]}], "infrared_active_frequencies_cm-1": [33, 50, 72, 92, 105, 111, 119, 125, 145, 167, 193, 226, 240, 321, 370, 389, 404, 436, 487, 489, 509, 560, 587, 863], "permittivity_that_each_adds": [30.6, 0.01, 1.16, 0.33, 0.56, 2.17, 2.38, 0.33, 0.08, 1.6, 0.01, 0.47, 1.77, 2.63, 0.3, 0.31, 0.55, 0.4, 0.07, 0.01, 0.26, 0.03, 0.06, 0.16], "other_optical_frequencies_cm-1": [49, 65, 87, 98, 137, 159, 171, 246, 325, 352, 364, 413, 457, 528, 601, 835], "highest_polar_longitudinal_frequency_cm-1": 881}, "measured": ["Measured: electronic permittivity 5.7 (long-wavelength limit of the refractive index squared).", "Measured: highest zone-centre phonon 822 cm⁻¹ (90 K, infrared reflectivity).", "Measured: highest zone-centre phonon 827 cm⁻¹ (single crystal, low-temperature Raman scattering).", "Measured: refractive index 2.54 (single crystal, at 633 nm).", "Measured: refractive index 2.615 (at 515 nm).", "Measured: refractive index 2.53 (at 633 nm).", "Measured: static permittivity 48.2 (295 K).", "Measured: static permittivity 56."], "ground_state": {"method": "r²SCAN", "program": "dft", "energy_above_hull_meV_per_atom": 16, "magnetic_order": "none"}, "notes_on_the_results": {"notes": ["Of the 46.2 that the ions add to the mean permittivity, 30.6 comes from the vibration at 33 cm⁻¹ (kinetic energy 92% Bi). The polar vibrations' mean frequency, weighted by what each adds and taken over inverse squares, is 40 cm⁻¹.", "The lowest optical vibration's kinetic energy is 92% Bi, and the highest one's 58% O and 42% Si.", "The remaining notes are on the crystal's structure and ground state.", "The crystal lies 16 meV per atom above another structure of this formula, a measured one (COD 1533225) in space group I23 too but with its atoms arranged differently.", "The ground state's band edges weren't searched for again with spin–orbit coupling, so its gap with that may be too wide.", "Without spin–orbit coupling, a wide gap in r²SCAN of an oxide of Bi is typically within about 10% of the measured edge of absorption."]}, "run_times": {"this_property": ["r²SCAN DFPT Γ-point phonons, permittivity and Born charges with their ground state (33 atoms, 3×3×3 k-mesh, further k-points of its own for the field's response): 2.9 min on 16 vCPUs (Intel Xeon)."]}}